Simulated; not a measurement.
{"formula": "Ba2GeO4", "space_group": "Pna2_1", "property": "electric field gradients and quadrupole couplings", "method": {"name": "r²SCAN", "program": "dft", "known_error": "In our tests on 74 crystals, 83 quadrupole couplings of various elements lay typically 10% from the measured ones, and within 25% four times in five, though small ones can be far off."}, "notes": ["The gradients are for atoms at rest. Vzz is the tensor's principal value of largest size. A coupling is the size of eQVzz/h, for the isotope's tabulated quadrupole moment Q (Stone, IAEA, INDC(NDS)-0833, 2021). A site's number counts its element's sites in the structure's order.", "The remaining notes are on the crystal's structure and ground state.", "The gap in r²SCAN is typically 20 to 30% too narrow, by our tests."], "caution": "Some of these results are doubtful; see the notes after them.", "values": {"sites": {"Ba1": {"Vzz_1e21_V_per_m2": -10.5, "asymmetry": 0.61, "isotope": "137Ba", "quadrupole_coupling_size_MHz": 60.0, "highest_NQR_line_MHz": 31.8}, "Ba2": {"Vzz_1e21_V_per_m2": 9.57, "asymmetry": 0.73, "isotope": "137Ba", "quadrupole_coupling_size_MHz": 54.6, "highest_NQR_line_MHz": 29.6}, "Ba3": {"Vzz_1e21_V_per_m2": 10.1, "asymmetry": 0.76, "isotope": "137Ba", "quadrupole_coupling_size_MHz": 57.4, "highest_NQR_line_MHz": 31.3}, "Ba4": {"Vzz_1e21_V_per_m2": -8.84, "asymmetry": 0.65, "isotope": "137Ba", "quadrupole_coupling_size_MHz": 50.4, "highest_NQR_line_MHz": 27.0}, "Ge1": {"Vzz_1e21_V_per_m2": 2.61, "asymmetry": 0.84, "isotope": "73Ge", "quadrupole_coupling_size_MHz": 12.4, "highest_NQR_line_MHz": 1.94}, "Ge2": {"Vzz_1e21_V_per_m2": 2.43, "asymmetry": 0.94, "isotope": "73Ge", "quadrupole_coupling_size_MHz": 11.5, "highest_NQR_line_MHz": 1.77}, "O1": {"Vzz_1e21_V_per_m2": 7.3, "asymmetry": 0.18, "Vzz_axis": "towards a neighbouring Ge", "isotope": "17O", "quadrupole_coupling_size_MHz": 4.52, "highest_NQR_line_MHz": 1.35}, "O2": {"Vzz_1e21_V_per_m2": 7.21, "asymmetry": 0.14, "Vzz_axis": "towards a neighbouring Ge", "isotope": "17O", "quadrupole_coupling_size_MHz": 4.46, "highest_NQR_line_MHz": 1.33}, "O3": {"Vzz_1e21_V_per_m2": 7.33, "asymmetry": 0.13, "Vzz_axis": "towards a neighbouring Ge", "isotope": "17O", "quadrupole_coupling_size_MHz": 4.54, "highest_NQR_line_MHz": 1.36}, "O4": {"Vzz_1e21_V_per_m2": 8.28, "asymmetry": 0.06, "Vzz_axis": "towards a neighbouring Ge", "isotope": "17O", "quadrupole_coupling_size_MHz": 5.12, "highest_NQR_line_MHz": 1.54}, "O5": {"Vzz_1e21_V_per_m2": 8.25, "asymmetry": 0.11, "Vzz_axis": "towards a neighbouring Ge", "isotope": "17O", "quadrupole_coupling_size_MHz": 5.11, "highest_NQR_line_MHz": 1.53}, "O6": {"Vzz_1e21_V_per_m2": 7.81, "asymmetry": 0.08, "Vzz_axis": "towards a neighbouring Ge", "isotope": "17O", "quadrupole_coupling_size_MHz": 4.84, "highest_NQR_line_MHz": 1.45}, "O7": {"Vzz_1e21_V_per_m2": 7.08, "asymmetry": 0.07, "Vzz_axis": "towards a neighbouring Ge", "isotope": "17O", "quadrupole_coupling_size_MHz": 4.38, "highest_NQR_line_MHz": 1.31}, "O8": {"Vzz_1e21_V_per_m2": 7.8, "asymmetry": 0.18, "Vzz_axis": "towards a neighbouring Ge", "isotope": "17O", "quadrupole_coupling_size_MHz": 4.83, "highest_NQR_line_MHz": 1.44}}}, "structure": {"cell": {"a": 15.185, "b": 6.017, "c": 10.447}, "sites": [["Ba", "4a", 0.046, 0.2349, 0], ["Ba", "4a", 0.1251, 0.7341, 0.226], ["Ba", "4a", 0.1252, 0.2274, 0.6211], ["Ba", "4a", 0.2044, 0.7304, 0.8414], ["Ge", "4a", 0.0149, 0.2604, 0.343], ["Ge", "4a", 0.2351, 0.7396, 0.5062], ["O", "4a", 0.0149, 0.9773, 0.7562], ["O", "4a", 0.0319, 0.4995, 0.7736], ["O", "4a", 0.0356, 0.7666, 0.9957], ["O", "4a", 0.1215, 0.7827, 0.4935], ["O", "4a", 0.129, 0.2927, 0.354], ["O", "4a", 0.2134, 0.1891, 0.8563], ["O", "4a", 0.2169, 0.4891, 0.0619], ["O", "4a", 0.2375, 0.0217, 0.1106]], "relaxed_in": "r²SCAN", "starting_structure": "a calculated one from the Materials Project"}, "ground_state": {"method": "r²SCAN", "program": "dft", "energy_above_hull_meV_per_atom": 0, "magnetic_order": "none"}, "notes_on_the_results": {"notes": ["By Löwdin's projections, O4's p orbital along the axis of Vzz holds 1.53 electrons, and the two across it 1.75 each on average; O5's p orbital along the axis of Vzz holds 1.53 electrons, and the two across it 1.75 each on average; O6's p orbital along the axis of Vzz holds 1.54 electrons, and the two across it 1.74 each on average. These counts move charge from anions to cations, so they compare only between sites with like neighbours, and to about 0.03 electron. In our tests such counts followed large changes of a gradient, but not always those of about 10%.", "Where the asymmetry is near 1, Vzz's sign and axis say little."]}, "run_times": {"this_property": ["r²SCAN single point with electric field gradients (56 atoms, 40 k-points): 45 s on 16 vCPUs (AMD EPYC).", "r²SCAN single point (56 atoms, 40 k-points): 82 s on 16 vCPUs (AMD EPYC).", "Together these used 34 vCPU-minutes."]}}